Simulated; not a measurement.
{"material": "amorphous Si₀.₈Hf₀.₂O₂ on SiGe", "family": "amorphous insulators on silicon, germanium and other cubic channels", "design": {"channel": "SiGe", "host": "Si", "guest": "Hf", "share": 0.2, "nitrogen": 0}, "what": "one cell of amorphous Si₀.₈Hf₀.₂O₂", "formula": "Hf7O70Si28", "method": "Quenched from the melt with the learned potential PET-MAD, which also gave the vibrations, and relaxed with its cell in r²SCAN (our DFT code). The gap with vibrations is from one snapshot, so its difference from the gap at rest is noisy. A gap is at Γ. It passes over one filled level for every 20 anions, and up to as many empty ones that are spread over fewer than ten atoms. The optical permittivity is from r²SCAN in VASP.", "check_against_measurements": {"summary": "This method failed its check, against internal photoemission from one group on 12 channels and photoemission from seven groups on silicon. Between channels, a change in the insulator's conduction edge over the channel's valence edge was 0.68 eV off (root mean square), where 0.5 was allowed and predicting no change gives 0.70. A change of insulator was 0.69 eV off for electrons, against 0.64, and 0.87 for holes, against 0.92. Without silica, both were about twice as far off as predicting no change. Against internal photoemission, the conduction edges of insulators other than silica lay 0.5 eV too low on silicon, on average, and 0.5 eV too high on germanium. Barriers for holes were 0.7 eV too high on average, and Al₂O₃'s and HfO₂'s on silicon 0.9 to 2.3 eV too high. Nine of the alloy channels weren't compared, SiGe among them. The channel's gap, which the barrier for electrons subtracts, is unchecked, as are the density, the permittivity and the bonds.", "properties": {}}, "caveats": ["By our own rule, a cell is partly crystallised if its cations' strongest Bragg peak is over half a perfect crystal's. Glassy ones have 0.15 to 0.4 of it, and some lie between.", "The hybrid's gaps of these glasses can miss those of real films by about 2 eV either way. Silica's is 9.9 eV against a measured 8.9 (Afanas'ev and Stesmans, 2000)."], "quench_ps": 13.8, "partly_crystallised": false, "density_g_cm3": 3.282, "optical_permittivity_zz": 2.362, "gap_ev": {"r2scan": 5.658, "hse06": 6.757, "dielectric_dependent_pbe0": 9.243, "dielectric_dependent_pbe0_with_vibrations": 8.845}, "cations": {"Hf": {"anions_around": 5.286, "median_bond_angstrom": 1.997}, "Si": {"anions_around": 4.0, "median_bond_angstrom": 1.62}}, "largest_force_left_ev_angstrom": 0.032, "structure_from_learned_potential": {"lattice_angstrom": [[11.654, 0.0, 0.0], [0.0, 11.654, 0.0], [0.0, 0.0, 11.654]], "sites_fractional": [["O", 0.8695, 0.2521, 0.3817], ["Hf", 0.784, 0.3652, 0.4662], ["Si", 0.6401, 0.9082, 0.2514], ["O", 0.2505, 0.3585, 0.2504], ["Si", 0.1571, 0.6239, 0.5197], ["Si", 0.9399, 0.1773, 0.2919], ["O", 0.1074, 0.9142, 0.2211], ["O", 0.5419, 0.827, 0.5555], ["O", 0.513, 0.0904, 0.0572], ["O", 0.3773, 0.1251, 0.2337], ["O", 0.6927, 0.4561, 0.3473], ["O", 0.9688, 0.9882, 0.8004], ["O", 0.933, 0.956, 0.0858], ["Si", 0.499, 0.2187, 0.0019], ["O", 0.9777, 0.2117, 0.9497], ["Si", 0.275, 0.8914, 0.9761], ["Hf", 0.8511, 0.8096, 0.517], ["Si", 0.2955, 0.6219, 0.9216], ["Hf", 0.6808, 0.6284, 0.2564], ["Si", 0.3231, 0.2353, 0.6189], ["O", 0.559, 0.055, 0.5361], ["O", 0.9835, 0.8293, 0.3848], ["O", 0.1066, 0.3918, 0.9183], ["O", 0.666, 0.9136, 0.3883], ["O", 0.605, 0.2646, 0.925], ["Si", 0.0859, 0.4948, 0.0094], ["Si", 0.2658, 0.8304, 0.6471], ["O", 0.3065, 0.9898, 0.8817], ["O", 0.2998, 0.9507, 0.5848], ["Si", 0.3018, 0.4862, 0.6836], ["O", 0.1156, 0.6273, 0.3872], ["O", 0.1911, 0.584, 0.0053], ["O", 0.0578, 0.247, 0.2715], ["O", 0.3843, 0.2083, 0.9241], ["O", 0.0975, 0.0439, 0.6287], ["Si", 0.0542, 0.9445, 0.3453], ["O", 0.1365, 0.8877, 0.002], ["Si", 0.0491, 0.9341, 0.702], ["Si", 0.6236, 0.9344, 0.519], ["O", 0.0472, 0.5819, 0.5973], ["O", 0.8368, 0.6596, 0.5958], ["O", 0.776, 0.0675, 0.9831], ["O", 0.997, 0.7446, 0.1259], ["Si", 0.3039, 0.1248, 0.8493], ["Si", 0.2028, 0.0403, 0.5382], ["O", 0.8085, 0.7111, 0.3701], ["O", 0.2053, 0.7498, 0.5524], ["O", 0.5861, 0.6435, 0.7021], ["O", 0.0719, 0.4391, 0.1382], ["Si", 0.541, 0.598, 0.0121], ["O", 0.85, 0.6023, 0.1742], ["O", 0.8743, 0.1593, 0.1705], ["O", 0.4457, 0.2532, 0.5559], ["O", 0.8184, 0.7319, 0.9726], ["O", 0.4763, 0.3092, 0.1048], ["Si", 0.6549, 0.2792, 0.7954], ["O", 0.1642, 0.86, 0.7407], ["Si", 0.5658, 0.4869, 0.4076], ["Si", 0.8261, 0.0438, 0.1093], ["O", 0.1615, 0.9864, 0.4185], ["O", 0.3057, 0.7619, 0.9317], ["O", 0.9139, 0.5233, 0.4206], ["Si", 0.4307, 0.0253, 0.152], ["O", 0.7858, 0.2359, 0.786], ["O", 0.5101, 0.9474, 0.233], ["O", 0.2604, 0.5394, 0.5621], ["O", 0.5821, 0.19, 0.7173], ["O", 0.67, 0.2524, 0.5169], ["O", 0.6608, 0.7833, 0.2018], ["O", 0.5506, 0.6175, 0.3695], ["Hf", 0.9601, 0.6565, 0.3141], ["Si", 0.5213, 0.7741, 0.6818], ["Si", 0.9164, 0.5497, 0.5618], ["O", 0.9697, 0.5658, 0.9831], ["O", 0.5814, 0.5574, 0.1362], ["O", 0.4744, 0.3933, 0.3677], ["O", 0.2663, 0.3501, 0.6752], ["O", 0.9758, 0.8549, 0.6173], ["O", 0.862, 0.4302, 0.6048], ["O", 0.6431, 0.4098, 0.7467], ["O", 0.5564, 0.7381, 0.9929], ["O", 0.7297, 0.9944, 0.1922], ["O", 0.3403, 0.9373, 0.0907], ["Si", 0.1075, 0.2554, 0.9495], ["Hf", 0.4017, 0.2925, 0.2524], ["Hf", 0.6738, 0.7205, 0.8775], ["Si", 0.5716, 0.5035, 0.675], ["O", 0.6353, 0.5597, 0.9149], ["O", 0.5936, 0.839, 0.7789], ["O", 0.2449, 0.1719, 0.5215], ["O", 0.3821, 0.7699, 0.6978], ["O", 0.4114, 0.5643, 0.9726], ["O", 0.7436, 0.9201, 0.5869], ["Si", 0.0449, 0.8783, 0.1039], ["Hf", 0.8767, 0.1172, 0.8611], ["O", 0.9622, 0.0487, 0.3422], ["O", 0.1652, 0.2433, 0.0755], ["Si", 0.9006, 0.6611, 0.0558], ["O", 0.3401, 0.1397, 0.7178], ["Si", 0.1348, 0.3225, 0.1867], ["Si", 0.5668, 0.187, 0.5796], ["O", 0.265, 0.5648, 0.795], ["O", 0.1751, 0.1752, 0.8608], ["O", 0.4387, 0.4804, 0.6905], ["O", 0.6072, 0.4807, 0.5422]]}, "structure_after_r2scan": {"lattice_angstrom": [[11.883, 0.035, -0.023], [0.035, 11.335, -0.201], [-0.023, -0.201, 11.858]], "sites_fractional": [["O", 0.8694, 0.2492, 0.3864], ["Hf", 0.7788, 0.363, 0.4681], ["Si", 0.6481, 0.9084, 0.2475], ["O", 0.2502, 0.364, 0.2429], ["Si", 0.152, 0.6157, 0.5211], ["Si", 0.9445, 0.1844, 0.2922], ["O", 0.1128, 0.9051, 0.2231], ["O", 0.5479, 0.8227, 0.5629], ["O", 0.5121, 0.095, 0.0486], ["O", 0.3883, 0.1325, 0.2306], ["O", 0.6919, 0.4507, 0.3468], ["O", 0.968, 0.9888, 0.7964], ["O", 0.9435, 0.9605, 0.0883], ["Si", 0.4935, 0.2258, 0.998], ["O", 0.9757, 0.2102, 0.9465], ["Si", 0.2772, 0.8934, 0.9796], ["Hf", 0.8543, 0.8123, 0.512], ["Si", 0.2949, 0.6203, 0.9234], ["Hf", 0.6841, 0.6234, 0.252], ["Si", 0.328, 0.2299, 0.6262], ["O", 0.5536, 0.051, 0.5291], ["O", 0.9835, 0.8274, 0.3803], ["O", 0.1083, 0.3902, 0.9211], ["O", 0.6564, 0.9048, 0.3838], ["O", 0.5945, 0.2702, 0.9197], ["Si", 0.0849, 0.4999, 0.0082], ["Si", 0.2663, 0.8276, 0.6486], ["O", 0.307, 0.9893, 0.8861], ["O", 0.2979, 0.947, 0.5849], ["Si", 0.3019, 0.4855, 0.6827], ["O", 0.1103, 0.6181, 0.3909], ["O", 0.1871, 0.5915, 0.0011], ["O", 0.0538, 0.2661, 0.2743], ["O", 0.3775, 0.2158, 0.9265], ["O", 0.1003, 0.0474, 0.6308], ["Si", 0.0579, 0.9412, 0.3438], ["O", 0.1421, 0.887, 0.0074], ["Si", 0.0506, 0.936, 0.6991], ["Si", 0.6224, 0.9294, 0.5144], ["O", 0.0428, 0.5803, 0.5967], ["O", 0.8375, 0.6635, 0.5899], ["O", 0.7809, 0.0625, 0.9906], ["O", 0.9944, 0.7429, 0.1213], ["Si", 0.3025, 0.1253, 0.8508], ["Si", 0.2023, 0.0377, 0.5407], ["O", 0.8121, 0.7067, 0.3664], ["O", 0.2073, 0.7414, 0.5556], ["O", 0.5862, 0.6458, 0.709], ["O", 0.0746, 0.4514, 0.1375], ["Si", 0.5338, 0.5959, 0.0154], ["O", 0.8509, 0.5964, 0.1706], ["O", 0.8786, 0.1672, 0.1727], ["O", 0.4474, 0.2537, 0.5661], ["O", 0.8083, 0.727, 0.978], ["O", 0.4742, 0.3198, 0.1024], ["Si", 0.6501, 0.2777, 0.7952], ["O", 0.1637, 0.8609, 0.7383], ["Si", 0.5701, 0.4913, 0.4073], ["Si", 0.8339, 0.0446, 0.1142], ["O", 0.1605, 0.9813, 0.4223], ["O", 0.3102, 0.7625, 0.931], ["O", 0.9119, 0.5169, 0.4211], ["Si", 0.4393, 0.0297, 0.1456], ["O", 0.78, 0.2371, 0.7971], ["O", 0.5244, 0.953, 0.2181], ["O", 0.2488, 0.5248, 0.5639], ["O", 0.5878, 0.1799, 0.7143], ["O", 0.6664, 0.2501, 0.5175], ["O", 0.6705, 0.7796, 0.1954], ["O", 0.5599, 0.6239, 0.3672], ["Hf", 0.9597, 0.6457, 0.3132], ["Si", 0.5214, 0.7786, 0.6878], ["Si", 0.9151, 0.5481, 0.5602], ["O", 0.9669, 0.5637, 0.9795], ["O", 0.5796, 0.555, 0.1351], ["O", 0.4757, 0.398, 0.3695], ["O", 0.2729, 0.346, 0.6878], ["O", 0.9788, 0.8576, 0.6102], ["O", 0.8585, 0.4295, 0.6039], ["O", 0.6335, 0.407, 0.7406], ["O", 0.5476, 0.7404, 0.0007], ["O", 0.7453, 0.993, 0.2013], ["O", 0.3445, 0.9408, 0.0917], ["Si", 0.104, 0.2516, 0.9503], ["Hf", 0.4021, 0.3043, 0.2469], ["Hf", 0.6625, 0.723, 0.8871], ["Si", 0.5682, 0.5049, 0.6705], ["O", 0.6234, 0.5578, 0.9157], ["O", 0.589, 0.8458, 0.7883], ["O", 0.2497, 0.1699, 0.5275], ["O", 0.3841, 0.7725, 0.6979], ["O", 0.4054, 0.5598, 0.979], ["O", 0.744, 0.9256, 0.5763], ["Si", 0.0502, 0.8758, 0.1053], ["Hf", 0.8708, 0.1142, 0.865], ["O", 0.9739, 0.0531, 0.3349], ["O", 0.1537, 0.24, 0.0774], ["Si", 0.8961, 0.659, 0.0554], ["O", 0.3429, 0.1335, 0.7225], ["Si", 0.1323, 0.33, 0.1855], ["Si", 0.5666, 0.1842, 0.5797], ["O", 0.2691, 0.5648, 0.7959], ["O", 0.1738, 0.1709, 0.862], ["O", 0.436, 0.4907, 0.6735], ["O", 0.6104, 0.4865, 0.5402]]}, "run_times": ["r²SCAN and HSE06 on the channel's crystal in our DFT code (8 atoms): 40 s on 16 vCPUs (AMD EPYC).", "melt, quench and vibrations of the glass with PET-MAD, 6 runs (105 atoms): 878 to 936 s each on 4 vCPUs (Intel Xeon).", "r²SCAN relaxation of the glass in our DFT code, 6 runs (105 atoms): 92 to 231 s each on 16 vCPUs (AMD EPYC, Intel Xeon).", "levels of the glass in our DFT code, once with HSE06 and twice with dielectric-dependent PBE0, 6 runs (105 atoms): 227 to 608 s each on 16 vCPUs (AMD EPYC, Intel Xeon).", "melt and quench of the insulator on the channel with PET-MAD, 10 runs (239 atoms): 597 to 1,427 s each on 16 vCPUs (AMD EPYC, Intel Xeon).", "r²SCAN relaxation of the stack in our DFT code, 10 runs (239 atoms): 244 to 1,088 s each on 16 vCPUs (AMD EPYC, Intel Xeon)."]}